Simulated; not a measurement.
{"formula": "TbNiC2", "space_group": "Amm2", "property": "plasma frequency and Fermi velocity", "method": {"name": "r²SCAN", "program": "Our DFT code and BoltzTraP2 26.3.1", "known_error": "In our tests on 28 metals, its plasma frequencies missed the measured ones by 13% in the median and were mostly too high, most of all in the magnets Fe and FeSn, at 1.7 and 2.6 times the measured."}, "notes": ["BoltzTraP2 interpolated the bands from 640 irreducible k-points. The sums over the Fermi surface are at 300 K, without spin–orbit coupling. The plasma frequency is Drude's, unscreened. All electrons are taken to have one mean free path λ, which isn't calculated. Correlations that make electrons heavier are left out.", "The remaining notes are on the crystal's structure and ground state.", "Tb is calculated as trivalent, with its 4f electrons held in the core, so their moment and levels are left out. Its PAW file is pslibrary's, regenerated with an added f projector that was set by agreement with VASP."], "structure": {"cell": {"a": 3.627, "b": 4.483, "c": 5.991}, "sites": [["Tb", "2a", 0, 0, 0], ["Ni", "2b", 0.5, 0, 0.3901], ["C", "4e", 0.5, 0.1524, 0.6996]], "relaxed_in": "r²SCAN", "starting_structure": "a calculated one from the Materials Project"}, "values": {"plasma_frequency_eV": 3.22, "rms_fermi_velocity_1e5_m_per_s": 4.14, "resistivity_times_mean_free_path_1e-16_ohm_m2": 20.7, "lowest_plasma_frequency_eV": 2.0, "highest_plasma_frequency_eV": 4.55, "resistivity_times_mean_free_path_along_best_axis_1e-16_ohm_m2": 10.3, "resistivity_times_mean_free_path_along_worst_axis_1e-16_ohm_m2": 54.6}, "ground_state": {"method": "r²SCAN", "program": "our DFT code", "energy_above_hull_meV_per_atom": 0, "magnetic_order_without_4f_moments": "none"}, "notes_on_the_results": {"notes": ["The plasma frequency is 4.55 eV along a, 2.53 along b and 2.00 along c, with a root mean square of 3.22.", "The resistivity times λ is 10.3 × 10⁻¹⁶ Ω m² along a, 33.4 along b and 54.6 along c, with a harmonic mean of 20.7."]}, "run_times": {"this_property": ["Our DFT code, r²SCAN single point with band energies, 3 runs (4 atoms, 972 k-points): from 12 s (bands at 256 k-points) to 16 s (bands at 640 k-points) on 4 vCPUs (AMD EPYC), summing to 41 s.", "BoltzTraP2, band interpolation and Boltzmann transport, 2 runs (4 atoms, 2 bands): 2 s (256 irreducible k-points) and 4 s (640 irreducible k-points) on 4 vCPUs (AMD EPYC).", "Together these used 3.1 vCPU-minutes."]}}